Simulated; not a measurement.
{"series": "Si in place of Hf, at charge 0, at the grain boundaries of HfO2 (monoclinic)", "what_changes": "the boundary", "about": "These values are gathered from the members' own records, and the series may have further members that aren't given here. A pair of members is compared in the methods that have both. The methods disagree on it if two put it in opposite orders, each by more than any stated margin, and it's otherwise too close to tell if one is within that margin. Signs are counted likewise. A percentage is null where the mean size is within the margin. Agreement between methods doesn't show that they're right.", "quantities": [{"quantity": "segregation energy, in eV: the guest's lowest form at the boundary less its lowest in the bulk, so negative where it's bound", "methods_and_checks": ["r²SCAN relaxations, from a learned potential's search, with the other methods as single points on those structures, scaled to their own lattices. They're at 0 K, with one guest in a small periodic cell. DD-PBE0 is the dielectric-dependent hybrid, with 22.0% of exact exchange, from r²SCAN's ε∞ of the crystal. A guest is kept to its named sort of site, in the bulk too, though it may prefer another. In our tests on 5 cases in oxides, twice the area moved the lowest segregation energy by 0.07 eV on average (12% of the mean size, and at most 0.29 eV). Harder searches on other potentials found a form over 0.05 eV lower, in the bulk or at the boundary, in none of 12 random cases. Our segregation energies in oxides have no lab check, as we found no usable measurement."], "members": [{"member": "(100) twin boundary", "r²SCAN": -0.05, "HSE06": -0.06, "DD-PBE0": -0.06, "PBEsol": 0.1}, {"member": "(110) twin boundary", "r²SCAN": -1.21, "HSE06": -1.2, "DD-PBE0": -1.18, "PBEsol": -0.99}, {"member": "(101) twin boundary", "r²SCAN": -1.15, "HSE06": -1.16, "DD-PBE0": -1.16, "PBEsol": -0.91}, {"member": "(011) twin boundary", "r²SCAN": -2.0, "HSE06": -2.13, "DD-PBE0": -2.11, "PBEsol": -1.59}, {"member": "(-111) twin boundary", "r²SCAN": -1.47, "HSE06": -1.54, "DD-PBE0": -1.53, "PBEsol": -1.17}], "agreement": {"margin": 0.05, "all methods": {"on_each_member's_sign": {"agree": 4, "disagree": 1}, "on_each_pair's_order": {"agree": 9, "disagree": 0, "too_close_to_tell": 1}}, "HSE06 against r²SCAN": {"on_each_member's_sign": {"agree": 4, "disagree": 0, "too_close_to_tell": 1}, "on_each_pair's_order": {"agree": 9, "disagree": 0, "too_close_to_tell": 1}, "mean_difference": -0.042, "mean_absolute_difference_as_percent_of_the_mean_size": 3.9, "mean_absolute_difference_in_changes_between_members_as_percent_of_their_mean_size": 8.1}, "DD-PBE0 against r²SCAN": {"on_each_member's_sign": {"agree": 4, "disagree": 0, "too_close_to_tell": 1}, "on_each_pair's_order": {"agree": 9, "disagree": 0, "too_close_to_tell": 1}, "mean_difference": -0.032, "mean_absolute_difference_as_percent_of_the_mean_size": 3.7, "mean_absolute_difference_in_changes_between_members_as_percent_of_their_mean_size": 7.8}, "PBEsol against r²SCAN": {"on_each_member's_sign": {"agree": 4, "disagree": 0, "too_close_to_tell": 1}, "on_each_pair's_order": {"agree": 10, "disagree": 0}, "mean_difference": 0.264, "mean_absolute_difference_as_percent_of_the_mean_size": 22.4, "mean_absolute_difference_in_changes_between_members_as_percent_of_their_mean_size": 14.2}}}, {"quantity": "change in the ideal work of separation, in eV for each guest, when the boundary is parted into two free faces, with the guest in its lowest form on or just under either face", "methods_and_checks": ["r²SCAN relaxations, from a learned potential's search, with the other methods as single points on those structures, scaled to their own lattices. They're at 0 K, with one guest in a small periodic cell. DD-PBE0 is the dielectric-dependent hybrid, with 22.0% of exact exchange, from r²SCAN's ε∞ of the crystal. A guest is kept to its named sort of site, in the bulk too, though it may prefer another. In our tests on 5 cases in oxides, twice the area moved the lowest segregation energy by 0.07 eV on average (12% of the mean size, and at most 0.29 eV). Harder searches on other potentials found a form over 0.05 eV lower, in the bulk or at the boundary, in none of 12 random cases. Too few measurements could be compared to pass or fail our changes to cohesion in oxides. r²SCAN had the wrong sign for the only guest with a value, which loose tests find to strengthen Al₂O₃'s boundaries."], "members": [{"member": "(100) twin boundary", "r²SCAN": -1.45, "HSE06": -1.49, "DD-PBE0": -1.48, "PBEsol": -1.34}, {"member": "(110) twin boundary", "r²SCAN": -0.95, "HSE06": -0.96, "DD-PBE0": -0.97, "PBEsol": -0.88}, {"member": "(101) twin boundary", "r²SCAN": -1.01, "HSE06": -1.0, "DD-PBE0": -0.99, "PBEsol": -1.1}, {"member": "(011) twin boundary", "r²SCAN": -0.33, "HSE06": -0.15, "DD-PBE0": -0.15, "PBEsol": -0.46}, {"member": "(-111) twin boundary", "r²SCAN": 0.04, "HSE06": 0.08, "DD-PBE0": 0.08, "PBEsol": -0.02}], "agreement": {"margin": 0.05, "all methods": {"on_each_member's_sign": {"agree": 4, "disagree": 0, "too_close_to_tell": 1}, "on_each_pair's_order": {"agree": 9, "disagree": 0, "too_close_to_tell": 1}}, "HSE06 against r²SCAN": {"on_each_member's_sign": {"agree": 4, "disagree": 0, "too_close_to_tell": 1}, "on_each_pair's_order": {"agree": 9, "disagree": 0, "too_close_to_tell": 1}, "mean_difference": 0.036, "mean_absolute_difference_as_percent_of_the_mean_size": 7.4, "mean_absolute_difference_in_changes_between_members_as_percent_of_their_mean_size": 13.4}, "DD-PBE0 against r²SCAN": {"on_each_member's_sign": {"agree": 4, "disagree": 0, "too_close_to_tell": 1}, "on_each_pair's_order": {"agree": 9, "disagree": 0, "too_close_to_tell": 1}, "mean_difference": 0.038, "mean_absolute_difference_as_percent_of_the_mean_size": 7.7, "mean_absolute_difference_in_changes_between_members_as_percent_of_their_mean_size": 13.1}, "PBEsol against r²SCAN": {"on_each_member's_sign": {"agree": 4, "disagree": 0, "too_close_to_tell": 1}, "on_each_pair's_order": {"agree": 10, "disagree": 0}, "mean_difference": -0.02, "mean_absolute_difference_as_percent_of_the_mean_size": 12.2, "mean_absolute_difference_in_changes_between_members_as_percent_of_their_mean_size": 17.5}}}]}